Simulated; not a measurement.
{"formula": "CdSiAsP", "space_group": "Cc", "property": "quasiparticle band gap", "method": {"name": "G₀W₀ from r²SCAN, without phonons or spin–orbit coupling, but for the values that name the coupling", "program": "dft", "known_error": "In our tests on 44 semiconductors without heavy atoms, none an oxide, G₀W₀ from r²SCAN missed the measured band gap by 0.15 eV on average, and was more often too wide."}, "notes": ["For the gap with spin–orbit coupling, each band edge is moved as the coupling moves it in r²SCAN.", "The DFT code gives the quasiparticle levels, and our own scripts extrapolate them in plane waves and k-points and interpolate them onto a denser mesh of k-points."], "caution": "Some of these results are doubtful; see the notes after them.", "values": {"band_gap_eV": 1.95, "gap_type": "direct", "valence_top_at": "Γ", "conduction_bottom_at": "Γ", "least_direct_gap_eV": 1.95, "numerical_error_eV": 0.06, "quasiparticle_weight_at_valence_top": 0.77, "quasiparticle_weight_at_conduction_bottom": 0.8, "gap_between_the_same_states_in_r²SCAN_eV": 1.46, "gap_between_the_same_states_with_bare_exchange_eV": 6.5, "band_gap_with_spin_orbit_eV": 1.93, "least_direct_gap_with_spin_orbit_eV": 1.93}, "structure": {"cell": {"a": 8.217, "b": 8.213, "c": 6.694, "beta": 127.05}, "sites": [["Cd", "4a", 0, 0.1332, 0], ["Si", "4a", 0.0128, 0.38, 0.5], ["As", "4a", 0.1545, 0.1443, 0.7493], ["P", "4a", 0.1121, 0.3991, 0.251]], "relaxed_in": "r²SCAN", "starting_structure": "a calculated one from the Open Quantum Materials Database"}, "ground_state": {"method": "r²SCAN", "program": "dft", "energy_above_hull_meV_per_atom": 3, "band_gap_eV": 1.46, "magnetic_order": "none"}, "notes_on_the_results": {"notes": ["Those differ slightly, which adds to the error of any difference between the runs, and can by itself fail a check.", "On 64 k-points, with the screening and the empty bands cut off at 100 eV, G₀W₀'s gap is an unconverged 1.73 eV. Extrapolating the mesh, from 32 and 64 points, changes that by +0.02 eV. Extrapolating the basis, by runs with harder PAW files and cutoffs of up to 260 eV on a coarser mesh, and by a remainder that is fitted to higher cutoffs in small cells, changes it by +0.20 eV. The numerical error is about ±0.06 eV, mostly from the basis.", "Spin–orbit coupling changes r²SCAN's gap by under 0.02 eV."]}, "run_times": {"this_property": ["G₀W₀@r²SCAN quasiparticle energies with their ground state, 2 runs (8 atoms, 453 bands, 100 eV screening cutoff): 8 s (4 k-points) and 39 s (32 k-points) on 4 vCPUs (AMD EPYC).", "G₀W₀@r²SCAN quasiparticle energies with their ground state (8 atoms, 4×4×4 k-mesh, 453 bands, 100 eV screening cutoff): 38 s on 16 vCPUs (AMD EPYC).", "G₀W₀@r²SCAN quasiparticle energies with their ground state, 2 runs (8 atoms, 4 k-points): 45 s (484 bands, 105 eV screening cutoff) and 2.8 min (912 bands, 165 eV screening cutoff) on 4 vCPUs (AMD EPYC).", "G₀W₀@r²SCAN quasiparticle energies with their ground state (8 atoms, 4 k-points, 1,760 bands, 260 eV screening cutoff): 4.7 min on 16 vCPUs (AMD EPYC).", "r²SCAN single point with band energies, 2 runs (8 atoms, 60 k-points): 9 s (bands at 1 k-point) and 11 s (bands at 22 k-points) on 4 vCPUs (AMD EPYC).", "r²SCAN+SOC single point with band energies (8 atoms, 60 k-points, with a search for the band edges over many further k-points): 10 s on 16 vCPUs (AMD EPYC).", "Together these used 1.8 vCPU-hours."]}}